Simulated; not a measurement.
{"formula": "ScTi2Ga2", "space_group": "P4/mbm", "property": "altermagnetism and spin splitting", "method": {"name": "r²SCAN", "program": "dft", "known_error": "Its classing of a given order agreed with a second analysis for all 137 antiferromagnets in our tests, so it is as sure as the calculated order and structure."}, "notes": ["In the calculated order, spins are opposed in all of the Ti–Ti pairs at 3.39 Å and in none at 3.56 Å. The real crystal's pattern can be another.", "The remaining notes are on the crystal's structure and ground state.", "r²SCAN can give a metal moments that are too large, or that the real one lacks, and can choose the wrong order."], "structure": {"cell": {"a": 7.236, "c": 3.391}, "sites": [["Sc", "2a", 0, 0, 0], ["Ti", "4h", 0.1738, 0.6738, 0.5], ["Ga", "4g", 0.3744, 0.8744, 0]], "relaxed_in": "r²SCAN", "starting_structure": "a calculated one from the Alexandria database"}, "values": {"is_altermagnet": false, "largest_spin_moment_within_a_sphere_μB": 1.0, "best_other_order_less_best_altermagnet_meV_per_magnetic_atom": -30}, "ground_state": {"method": "r²SCAN", "program": "dft", "energy_above_hull_meV_per_atom": 94, "magnetic_order": "antiferromagnetic"}, "notes_on_the_results": {"notes": ["It isn't an altermagnet, since a translation takes one spin's atoms to the other's, which makes the two spins' bands the same at every k-point. Of the orders that were searched, the best altermagnet lies 30 meV per Ti higher. That compares the best order of each sort on the structure and k-points of the search's rougher runs, and so leaves out what each gains by relaxing."]}}